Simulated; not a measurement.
{"formula": "Ru2Ge3", "space_group": "P-4c2", "property": "cell", "units": {"volume": "Å³ per atom", "a": "Å", "c": "Å"}, "notes": ["A calculated cell leaves out zero-point and thermal expansion, unless its method names them.", "The starting structure is a calculated one from the Materials Project, with 20 atoms in the primitive cell.", "A method without structure_from relaxed the crystal itself. Its time sums all of its runs on this crystal, with any search of magnetic orders. A method with structure_from starts from that ground state, whose runs its time leaves out, and so does one with relaxed_again_from, which then relaxes the crystal by its own method. Runs on elements and free atoms, which many crystals share, are mostly left out too. Machines differ, so like runs' times can differ severalfold. K-points are counted before symmetry."], "calculated": {"the local density approximation": [{"method": "LDA", "program": "our DFT code", "values": {"volume": 14.75, "a": 5.671, "c": 9.172}, "vCPU_hours": 0.24, "longest_run": "Our DFT code, LDA single point with band energies (20 atoms, 72 k-points, bands at 63 k-points): 25 s on 16 vCPUs (Intel Xeon)"}], "GGAs": [{"method": "AM05", "program": "VASP 6.6.1", "values": {"volume": 14.97, "a": 5.703, "c": 9.204}}, {"method": "BLYP", "program": "our DFT code", "values": {"volume": 16.61, "a": 5.88, "c": 9.61}, "vCPU_hours": 0.18, "longest_run": "Our DFT code, BLYP relaxation (20 atoms, 75 k-points, 6 steps): 29 s on 4 vCPUs (AMD EPYC)"}, {"method": "PBE", "program": "VASP 6.6.1", "values": {"volume": 15.65, "a": 5.781, "c": 9.362}}, {"method": "PBE", "program": "our DFT code", "values": {"volume": 15.62, "a": 5.779, "c": 9.352}, "vCPU_hours": 0.2, "longest_run": "Our DFT code, PBE single point (20 atoms, 36 k-points, spin-polarised): 24 s on 4 vCPUs (AMD EPYC)"}, {"method": "PBEsol", "program": "our DFT code", "values": {"volume": 15.05, "a": 5.711, "c": 9.228}, "vCPU_hours": 0.42, "longest_run": "Our DFT code, PBEsol single point with band energies (20 atoms, 72 k-points, bands at 63 k-points): 65 s on 16 vCPUs (Intel Xeon)"}, {"method": "PBEsol", "program": "VASP 6.6.1", "values": {"volume": 15.06, "a": 5.712, "c": 9.23}}, {"method": "revPBE", "program": "our DFT code", "values": {"volume": 15.81, "a": 5.803, "c": 9.391}, "vCPU_hours": 0.21, "longest_run": "Our DFT code, revPBE single point (20 atoms, 36 k-points, spin-polarised): 24 s on 4 vCPUs (AMD EPYC)"}, {"method": "RPBE", "program": "our DFT code", "values": {"volume": 15.89, "a": 5.813, "c": 9.407}, "vCPU_hours": 0.21, "longest_run": "Our DFT code, RPBE single point (20 atoms, 36 k-points, spin-polarised): 24 s on 4 vCPUs (AMD EPYC)"}], "GGAs with dispersion forces": [{"method": "BEEF-vdW", "program": "VASP 6.6.1", "values": {"volume": 15.81, "a": 5.804, "c": 9.388}}, {"method": "optB86b-vdW", "program": "VASP 6.6.1", "values": {"volume": 15.37, "a": 5.749, "c": 9.303}}, {"method": "optB88-vdW", "program": "VASP 6.6.1", "values": {"volume": 15.69, "a": 5.783, "c": 9.384}}, {"method": "PBE+D3", "program": "our DFT code", "values": {"volume": 15.16, "a": 5.728, "c": 9.24}, "vCPU_hours": 0.2, "longest_run": "Our DFT code, PBE+D3 single point (20 atoms, 36 k-points, spin-polarised): 24 s on 4 vCPUs (AMD EPYC)"}, {"method": "rev-vdW-DF2", "program": "VASP 6.6.1", "values": {"volume": 15.42, "a": 5.753, "c": 9.317}}, {"method": "revPBE+D3", "program": "our DFT code", "values": {"volume": 14.94, "a": 5.704, "c": 9.182}, "vCPU_hours": 0.2, "longest_run": "Our DFT code, revPBE+D3 relaxation (20 atoms, 75 k-points, 6 steps): 25 s on 4 vCPUs (AMD EPYC)"}, {"method": "rVV10", "program": "VASP 6.6.1", "values": {"volume": 16.13, "a": 5.838, "c": 9.467}}, {"method": "vdW-DF-cx", "program": "VASP 6.6.1", "values": {"volume": 15.14, "a": 5.722, "c": 9.248}}, {"method": "vdW-DF2", "program": "VASP 6.6.1", "values": {"volume": 17.32, "a": 5.956, "c": 9.763}}, {"method": "vdW-DF3-opt2", "program": "VASP 6.6.1", "values": {"volume": 15.38, "a": 5.749, "c": 9.309}}], "meta-GGAs": [{"method": "LAK", "program": "VASP 6.6.1", "values": {"volume": 15.77, "a": 5.806, "c": 9.355}}, {"method": "MS2", "program": "VASP 6.6.1", "values": {"volume": 14.95, "a": 5.693, "c": 9.222}}, {"method": "OFR2", "program": "VASP 6.6.1", "values": {"volume": 15.11, "a": 5.716, "c": 9.247}}, {"method": "revTPSS", "program": "VASP 6.6.1", "values": {"volume": 15.03, "a": 5.711, "c": 9.218}}, {"method": "r²SCAN", "program": "our DFT code", "values": {"volume": 15.26, "a": 5.736, "c": 9.278}, "vCPU_hours": 0.24, "longest_run": "Our DFT code, r²SCAN single point (20 atoms, 128 k-points): 53 s on 4 vCPUs (Intel Xeon Platinum 8375C)"}, {"method": "r²SCAN", "program": "VASP 6.6.1", "values": {"volume": 15.28, "a": 5.738, "c": 9.281}}, {"method": "r²SCAN", "program": "ABINIT 10.8.3", "values": {"volume": 15.37, "a": 5.748, "c": 9.303}}, {"method": "r²SCAN+D3", "program": "our DFT code", "values": {"volume": 15.06, "a": 5.713, "c": 9.227}, "vCPU_hours": 0.21, "longest_run": "Our DFT code, r²SCAN+D3 single point (20 atoms, 36 k-points, spin-polarised): 28 s on 4 vCPUs (AMD EPYC)"}, {"method": "r²SCAN+D4", "program": "our DFT code", "values": {"volume": 15.14, "a": 5.722, "c": 9.247}, "vCPU_hours": 0.35, "longest_run": "Our DFT code, r²SCAN+D4 single point with band energies (20 atoms, 72 k-points, bands at 63 k-points): 43 s on 16 vCPUs (Intel Xeon)"}, {"method": "r²SCAN+rVV10", "program": "our DFT code", "values": {"volume": 15.13, "a": 5.721, "c": 9.244}, "vCPU_hours": 0.36, "longest_run": "Our DFT code, r²SCAN+rVV10 single point with band energies (20 atoms, 72 k-points, bands at 63 k-points): 31 s on 16 vCPUs (Intel Xeon)"}, {"method": "r²SCAN-L", "program": "VASP 6.6.1", "values": {"volume": 15.51, "a": 5.764, "c": 9.339}}, {"method": "SCAN", "program": "VASP 6.6.1", "values": {"volume": 14.99, "a": 5.703, "c": 9.217}}], "hybrid functionals": [{"method": "B3LYP", "program": "our DFT code", "values": {"volume": 15.85, "a": 5.794, "c": 9.446}, "vCPU_hours": 3.2, "longest_run": "Our DFT code, B3LYP relaxation (20 atoms, 32 k-points, 6 steps): 2.4 min on 16 vCPUs (Intel Xeon)"}, {"method": "HSE06", "program": "our DFT code", "values": {"volume": 15.03, "a": 5.706, "c": 9.23}, "vCPU_hours": 5.4, "longest_run": "Our DFT code, HSE06 single point (20 atoms, 32 k-points, spin-polarised): 5.5 min on 32 vCPUs (AMD EPYC)"}, {"method": "HSE06", "program": "VASP 6.6.1", "values": {"volume": 15.03, "a": 5.706, "c": 9.237}}, {"method": "HSE06+D3", "program": "our DFT code", "values": {"volume": 14.5, "a": 5.646, "c": 9.099}, "vCPU_hours": 3.9, "longest_run": "Our DFT code, HSE06 single point with band energies (20 atoms, 75 k-points, bands at 1 k-point): 3.0 min on 16 vCPUs (Intel Xeon)"}, {"method": "HSEsol", "program": "our DFT code", "values": {"volume": 14.71, "a": 5.667, "c": 9.16}, "vCPU_hours": 9.2, "longest_run": "Our DFT code, HSEsol relaxation (20 atoms, 32 k-points, 6 steps): 9.9 min on 16 vCPUs (Intel Xeon)"}, {"method": "PBE0", "program": "our DFT code", "values": {"volume": 15.02, "a": 5.705, "c": 9.227}, "vCPU_hours": 4.4, "longest_run": "Our DFT code, PBE0 single point (20 atoms, 32 k-points, spin-polarised): 3.8 min on 32 vCPUs (Intel Xeon)"}, {"method": "r²SCAN0", "program": "our DFT code", "values": {"volume": 14.83, "a": 5.683, "c": 9.184}, "vCPU_hours": 3.5, "longest_run": "Our DFT code, r²SCAN0 single point (20 atoms, 32 k-points, spin-polarised): 2.5 min on 32 vCPUs (AMD EPYC)"}, {"method": "r²SCANh", "program": "our DFT code", "values": {"volume": 15.08, "a": 5.713, "c": 9.238}, "vCPU_hours": 3.6, "longest_run": "Our DFT code, r²SCANh single point (20 atoms, 32 k-points, spin-polarised): 2.1 min on 32 vCPUs (AMD EPYC)"}]}}